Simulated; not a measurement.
{"formula": "MnSnWO6", "space_group": "P-31c", "property": "electric field gradients and quadrupole couplings", "method": {"name": "r²SCAN+U (U = 1.7 eV on Mn and 3 eV on W)", "program": "dft", "known_error": "In our tests on 74 crystals, none a known magnet or with a U, 83 quadrupole couplings lay typically 10% from the measured ones, but small ones can be far off, and in four salts with nearly degenerate d orbitals Fe's Mössbauer splittings were mostly 1.6 to 3 times too large."}, "notes": ["The gradients are for atoms at rest. Vzz is the tensor's principal value of largest size. A coupling is the size of eQVzz/h, for the isotope's tabulated quadrupole moment Q (Stone, IAEA, INDC(NDS)-0833, 2021).", "Spin–orbit coupling is left out, which can move the gradients at and beside Sn and W. In our tests it moved some heavy elements' by next to nothing, and Bi's in Bi₂Se₃ by over half.", "We haven't compared a gradient at W with measurement, so the known error doesn't cover it.", "The gradients are those of the magnetic state, whose order, uneven filling of the orbitals or slight distortion can give a site a gradient or an asymmetry that the structure's symmetry forbids. Where it makes a site's atoms differ, the largest is given. An NQR line leaves out the hyperfine field of that order, which would split it.", "The remaining notes are on the crystal's structure and ground state.", "In our tests on oxides of divalent Mn or Ni, the gap in r²SCAN with a U was mostly too narrow, by up to 1.8 eV.", "r²SCAN+U can choose the wrong magnetic order, or give one to a crystal that really has none."], "values": {"sites": {"Mn": {"Vzz_1e21_V_per_m2": 1.05, "asymmetry": 0.0, "Vzz_axis": "along c", "isotope": "55Mn", "quadrupole_coupling_size_MHz": 8.35, "highest_NQR_line_MHz": 2.5}, "Sn": {"Vzz_1e21_V_per_m2": 4.34, "asymmetry": 0.0}, "W": {"Vzz_1e21_V_per_m2": 12.8, "asymmetry": 0.0}, "O": {"Vzz_1e21_V_per_m2": -4.25, "asymmetry": 0.68, "isotope": "17O", "quadrupole_coupling_size_MHz": 2.63, "highest_NQR_line_MHz": 0.734}}}, "structure": {"cell": {"a": 5.237, "c": 9.179}, "sites": [["Mn", "2b", 0, 0, 0], ["Sn", "2c", "1/3", "2/3", 0.25], ["W", "2d", "2/3", "1/3", 0.25], ["O", "12i", 0.0192, 0.367, 0.6341]], "relaxed_in": "r²SCAN+U (U = 1.7 eV on Mn and 3 eV on W)", "starting_structure": "a calculated one from the Alexandria database"}, "ground_state": {"method": "r²SCAN+U", "program": "dft", "energy_above_hull_meV_per_atom": 155, "magnetic_order": "antiferromagnetic"}, "notes_on_the_results": {"notes": ["By Löwdin's projections, Mn's d orbitals hold 5.16 electrons, and dxy + dx²−y² − (dxz + dyz)/2 − dz² is 0.00, with z along the axis of Vzz. These counts move charge from anions to cations, so they compare only between sites with like neighbours, and to about 0.03 electron. A positive imbalance makes Vzz more positive, but uneven p orbitals, which aren't counted, often outweigh it."]}, "run_times": {"this_property": ["r²SCAN+U single point with electric field gradients (18 atoms, 196 k-points, spin-polarised): 19 s on 16 vCPUs (AMD EPYC).", "r²SCAN+U single point (18 atoms, 196 k-points, spin-polarised): 27 s on 16 vCPUs (AMD EPYC).", "Together these used 12 vCPU-minutes."]}}